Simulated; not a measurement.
{"formula": "BaSrCuAl", "space_group": "R3m", "property": "plasma frequency and Fermi velocity", "method": {"name": "r²SCAN+rVV10", "program": "The DFT code and BoltzTraP2 26.3.1", "known_error": "In our tests on 28 metals, its plasma frequencies missed the measured ones by 13% in the median and were mostly too high, most of all in the magnets Fe and FeSn, at 1.7 and 2.6 times the measured."}, "notes": ["BoltzTraP2 interpolated the bands from 169 irreducible k-points. The sums over the Fermi surface are at 300 K, without spin–orbit coupling. The plasma frequency is Drude's, unscreened. All electrons are taken to have one mean free path λ, which isn't calculated. Correlations that make electrons heavier are left out.", "These are the figures of the magnetic order that is given, and can change much with that order."], "caution": "The crystal's structure or ground state is in some doubt; see the notes after the results.", "values": {"plasma_frequency_eV": 2.75, "rms_fermi_velocity_1e5_m_per_s": 3.2, "resistivity_times_mean_free_path_1e-16_ohm_m2": 26.5, "lowest_plasma_frequency_eV": 1.84, "highest_plasma_frequency_eV": 3.11, "resistivity_times_mean_free_path_along_best_axis_1e-16_ohm_m2": 21.5, "resistivity_times_mean_free_path_along_worst_axis_1e-16_ohm_m2": 50.3, "spin_polarisation_of_current_percent": -6}, "structure": {"cell": {"a": 4.415, "c": 25.3}, "sites": [["Ba", "3a", 0, 0, 0], ["Sr", "3a", 0, 0, 0.1746], ["Cu", "3a", 0, 0, 0.4252], ["Al", "3a", 0, 0, 0.7578]], "relaxed_in": "r²SCAN+rVV10", "starting_structure": "a calculated one from the Alexandria database"}, "ground_state": {"method": "r²SCAN+rVV10", "program": "dft", "energy_above_hull_meV_per_atom": 90, "magnetic_order": "ferromagnetic", "kind_of_order_is_decided_in_this_method": false}, "notes_on_the_results": {"notes": ["The plasma frequency is 3.11 eV in the ab plane and 1.84 along c, with a root mean square of 2.75.", "The resistivity times λ is 21.5 × 10⁻¹⁶ Ω m² in the ab plane and 50.3 along c, with a harmonic mean of 26.5.", "The mean plasma frequency is 1.89 eV for the majority spin and 2.00 eV for the minority spin, which add in squares. In these sums the two spins have 0.78 and 0.22 states per eV and atom, with root-mean-square velocities of 2.49 and 4.93 × 10⁵ m/s. With one relaxation time, the current's spin polarisation is 6%, in favour of the minority spin.", "The remaining notes are on the crystal's structure and ground state.", "The magnetic order is undecided, since no order with opposed spins was tried. DFT often gives a metal weak moments that the real one lacks, so this one's may not be real."]}, "run_times": {"this_property": ["r²SCAN+rVV10 single point with band energies, 3 runs (4 atoms, 1,728 k-points, spin-polarised): from 34 s (bands at 66 k-points) to 51 s (bands at 320 k-points) on 16 vCPUs (AMD EPYC), summing to 2.1 min.", "BoltzTraP2, band interpolation and Boltzmann transport, 2 runs (4 atoms, 7 bands): 9 s (66 irreducible k-points) and 9 s (169 irreducible k-points) on 4 vCPUs (AMD EPYC).", "Together these used 36 vCPU-minutes."]}}